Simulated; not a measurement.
{"formula": "Ca2FePtO6", "space_group": "C2/m", "property": "relaxed structure and formation energy", "method": {"name": "r²SCAN+U (U = 2.5 eV on Fe)", "program": "our DFT code", "known_error": "On oxides and halides with a U in our tests, it missed measured formation enthalpies by 0.03 eV per atom and volumes by 1% on average. Its competing phases and elements may have used any of our builds. Put on one zero, their energies agreed within 0.13 meV per atom in nine of ten, but about one magnetic run in fifty ended in another state."}, "notes": ["A learned potential took the relaxation's first steps, and DFT finished it. No distortion of lower symmetry was looked for, except any that an order of spins or orbitals brings, so the crystal may be unstable against one.", "The values with spin–orbit coupling rest on a further run, with no atom moved and the spins started along c. All the others leave it out. In our tests on six compounds, our DFT code and VASP differed by 0.01 eV per atom on average in the coupling's effect on the formation energy.", "The hull is built from a list of measured and predicted phases of these elements, in the same method. Most of those were relaxed by a learned potential and then loosely by DFT, which in a few left the potential's cell as it was.", "The energies of the metals with a U, and of O₂, F₂ and Cl₂, each have a shift that is fitted to measured formation enthalpies.", "The states at the Fermi level are averaged over about 0.1 eV.", "A label such as O1 counts that element's sites, in the structure's order.", "The formation energy is relative to fcc Ca, Fe's fitted energy, fcc Pt and O₂'s fitted energy.", "r²SCAN+U can choose the wrong magnetic order, or give one to a crystal that really has none."], "caution": "Some of these results are doubtful; see the notes after them.", "structure": {"cell": {"a": 9.426, "b": 5.439, "c": 5.498, "beta": 125.54}, "sites": [["Ca", "4i", 0.2496, 0, 0.7335], ["Fe", "2a", 0, 0, 0], ["Pt", "2d", 0, 0.5, 0.5], ["O", "4i", 0.2511, 0, 0.1535], ["O", "8j", 0.0549, 0.2495, 0.3053]], "relaxed_in": "r²SCAN+U (U = 2.5 eV on Fe)", "before_relaxation": {"source": "a calculated one from the Alexandria database", "space_group": "R-3", "cell": {"a": 5.58, "c": 13.232}, "sites": [["Ca", "6c", 0, 0, 0.2524], ["Fe", "3a", 0, 0, 0], ["Pt", "3b", 0, 0, 0.5], ["O", "18f", 0.0023, 0.4153, 0.2507]]}}, "values": {"formation_energy_eV_per_atom": -2.02, "energy_above_hull_meV_per_atom": 46, "band_gap_eV": 0.0, "states_at_fermi_level_per_eV_per_atom": 0.53, "unenhanced_sommerfeld_coefficient_mJ_per_K2_per_mol_of_atoms": 1.26, "density_g_per_cm3": 6.18, "volume_Å3_per_atom": 11.47, "magnetic_order": "antiferromagnetic", "kind_of_order_is_decided_in_this_method": true, "net_moment_μB_per_formula_unit": 0.0, "formation_energy_with_spin_orbit_eV_per_atom": -2.04, "band_gap_with_spin_orbit_eV": 0.0, "states_at_fermi_level_with_spin_orbit_per_eV_per_atom": 0.48, "dimensions_of_bonding": 3, "is_polar": false, "nearest_neighbours_Å": {"Fe–O": 1.98, "Pt–O": 1.98, "Ca–O": 2.3}, "neighbours": {"Ca": "7 O (5 at 2.30 to 2.40 and 2 at 2.79 Å) [4 more O at 3.07 to 3.08 Å]", "Fe": "6 O (4 at 1.98 and 2 at 2.00 Å) [FeO₆ octahedron, angles 87 to 93°]", "Pt": "6 O at 1.98 Å [PtO₆ octahedron]", "O1": "1 Pt at 1.98 Å, 1 Fe at 2.00 Å (Pt–O–Fe 149°) and 3 Ca (1 at 2.30 and 2 at 2.79 Å)", "O2": "1 Pt at 1.98 Å, 1 Fe at 1.98 Å (Pt–O–Fe 155°) and 2 Ca at 2.39 and 2.40 Å"}, "shortest_distances_of_other_pairs_Å": {"Ca–Pt": 3.28, "Ca–Fe": 3.28, "Ca–Ca": 3.74, "Fe–Pt": 3.83}, "lowest_mixture_of_other_formulas": [{"formula": "Ca5Pt3O12", "space_group": "P-62m", "share_of_atoms": 0.667, "formation_energy_eV_per_atom": -2.116, "structure_is_from": "our own calculations"}, {"formula": "Fe2O3", "space_group": "R-3c", "share_of_atoms": 0.167, "formation_energy_eV_per_atom": -1.703, "structure_is_from": "the Materials Project"}, {"formula": "CaFeO3", "space_group": "Pnma", "share_of_atoms": 0.167, "formation_energy_eV_per_atom": -2.231, "structure_is_from": "the Materials Project"}], "energy_above_that_mixture_meV_per_atom": 46}, "notes_on_the_results": {"notes": ["The crystal's relaxation began in space group R-3 with 10 atoms in the primitive cell, and didn't keep that symmetry.", "Through its 7 O, Ca shares edges with 4 Ca, 3 Fe and 3 Pt, and corners with 2 Ca, 1 Fe and 1 Pt. Through its 6 O, Fe shares edges with 6 Ca, and corners with 2 Ca and 6 Pt. Through its 6 O, Pt shares edges with 6 Ca, and corners with 2 Ca and 6 Fe.", "Another structure of this formula, one from Alexandria in space group P2_1/c, lies 25 meV per atom below the crystal. That structure has a formation energy of −2.045 eV per atom and 11.4 Å³ per atom, and is listed with 20 atoms in its primitive cell. On its own mesh of k-points, that structure's gap is zero in r²SCAN+U (a full calculation may find another magnetic order, and a gap that differs by about 1 eV).", "Occupations of the d shells' natural orbitals, out of 1 for each spin, with U = 2.5 eV on Fe: Fe, majority 1.00 × 3, 0.98, 0.96 and minority 0.25, 0.24, 0.13, 0.12, 0.11.", "The electrons with a U may settle in several states, and this is the lowest that a search found in this cell.", "The crystal comes out as a metal with its U, which suits insulators: a U favours moments, and an order of charges or orbitals that would open a gap can be missed."]}, "run_times": {"relaxation_and_ground_state": ["The learned potential PET-OMat, first guess at the structure, which DFT may not use (10 atoms): 11 s on 4 vCPUs (AMD EPYC).", "Our DFT code, r²SCAN+U single point, 15 runs: from 8 s (10 atoms, 80 k-points, spin-polarised) to 39 s (20 atoms, 81 k-points, spin-polarised, light settings) on 4 vCPUs (AMD EPYC), summing to 4.3 min.", "Our DFT code, r²SCAN+U single point, 17 runs (spin-polarised): from 10 s (10 atoms, 180 k-points, light settings) to 29 s (20 atoms, 108 k-points, light settings) on 16 vCPUs (AMD EPYC), summing to 4.5 min.", "Our DFT code, r²SCAN+U search for the lowest filling of the orbitals, 3 runs (spin-polarised, light settings): from 18 s (20 atoms, 12 k-points) to 22 s (10 atoms, 3×3×3 k-mesh) on 4 vCPUs (AMD EPYC), summing to 60 s.", "Our DFT code, r²SCAN+U relaxation, 13 runs (spin-polarised): from 15 s (10 atoms, 7×7×7 k-mesh, 5 steps) to 1.9 min (20 atoms, 196 k-points, 12 steps) on 16 vCPUs (AMD EPYC), summing to 17 min.", "Our DFT code, r²SCAN+U single point, 3 runs (10 atoms, spin-polarised, light settings): from 53 s (162 k-points) to 3.4 min (5×5×5 k-mesh) on 4 vCPUs (AMD EPYC), summing to 6.1 min.", "Our DFT code, r²SCAN+U single point (10 atoms, 210 k-points, spin-polarised, light settings): 60 s on 16 vCPUs (AMD EPYC).", "Our DFT code, r²SCAN+U single point with band energies (20 atoms, 450 k-points, bands at 436 k-points, spin-polarised): 2.2 min on 16 vCPUs (AMD EPYC).", "Our DFT code, r²SCAN+U single point with density of states (20 atoms, 96 k-points, 768-point k-mesh for the density of states, spin-polarised): 54 s on 16 vCPUs (AMD EPYC).", "Our DFT code, r²SCAN+U+SOC single point with density of states (20 atoms, 96 k-points, 768-point k-mesh for the density of states): 3.7 min on 16 vCPUs (AMD EPYC).", "Together these used 8.5 vCPU-hours."]}}